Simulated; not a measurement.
{"formula": "BN", "space_group": "P6_3/mmc", "property": "point defect", "of": {"defect": "W on B's site"}, "method": {"name": "HSE06 supercell at one k-point, with the atoms relaxed from where r²SCAN+rVV10 left them after a search in PBEsol, and corrected for its size, with r²SCAN+rVV10's changes of energy in a larger supercell of 200 atoms", "program": "VASP 6.6.1, with our DFT code for the band gap and the permittivities, and pydefect 0.10.1 for the correction", "known_error": "Twelve levels of V to Ni in five semiconductors, none an oxide or halide, lay 0.2 eV too near the valence band on average and up to 0.75; those tests had no larger supercell, no relaxation in the hybrid and no 4d or 5d guest. This method failed a later check on impurities of many sorts, though it would have passed without the cases in Ge. It missed 11 of 52 measured levels, and we allowed at most a fifth. With each missed one put at a band edge, it was off by 17% of the gap on average, and a guess of mid-gap by 24%. That leaves out 54 more, which it hadn't settled or hadn't been run for. Of the 33 in hosts other than Ge it missed 2, and was off by 9%, against that guess's 24%."}, "notes": ["Charges from +3 to −3 were calculated, in a supercell of 96 atoms whose images lie 9.9 Å apart. There, at one mean-value k-point, away from Γ, VASP relaxed 21 defect structures with PBEsol, and then, with r²SCAN+rVV10, the best at each charge that the defect held. A relaxation stops, often at its first step in the second functional, once it is predicted to gain under 4 meV more in the first or 8 meV in the second, and that gain is counted. One that runs out of steps may have up to 50 meV left. The size correction (after Kumagai and Oba) uses a static permittivity of 3.2 to 6.3 by axis.", "Each charge's spin was chosen at a k-point that splits degenerate levels, and in PBEsol unless another came close there, so a higher one may be the true one. Only the nearest neighbours are listed, so longer bonds may be left out.", "Spin–orbit coupling is left out, though it is strong in the 5d shell of W, so any level or spin that involves that shell is less sure.", "The remaining notes are on the crystal's structure and ground state.", "The gap in r²SCAN+rVV10 is typically 20 to 30% too narrow, by our tests."], "caution": "Some of these results are doubtful; see the notes after them.", "structure": {"cell": {"a": 2.501, "c": 6.526}, "sites": [["B", "2c", "1/3", "2/3", 0.25], ["N", "2d", "1/3", "2/3", 0.75]], "relaxed_in": "r²SCAN+rVV10", "starting_structure": "a measured one from the Crystallography Open Database"}, "values": {"host_band_gap_eV": 5.52, "stable_charges": [2, 1, 0, -1, -2], "transition_levels": [{"charges": "+2/+1", "above_valence_band_eV": 0.92, "below_conduction_band_eV": 4.6}, {"charges": "+1/0", "above_valence_band_eV": 3.02, "below_conduction_band_eV": 2.5}, {"charges": "0/-1", "above_valence_band_eV": 3.76, "below_conduction_band_eV": 1.76}, {"charges": "-1/-2", "above_valence_band_eV": 5.44, "below_conduction_band_eV": 0.07}], "capture_of_a_carrier": {"charge_before": 0, "captures": "hole", "zero_phonon_line_eV": 3.02, "relaxation_energy_eV": 0.78, "mean_phonon_energy_meV": 97, "huang_rhys_factor": 8.0, "classical_barrier_to_nonradiative_capture_eV": 1.62, "emission_peak_if_radiative_eV": 2.25, "emission_width_at_300_K_eV": 0.66}}, "ground_state": {"method": "r²SCAN+rVV10", "program": "our DFT code", "energy_above_hull_meV_per_atom": 0, "magnetic_order": "none"}, "notes_on_the_results": {"notes": ["VASP then relaxed the perfect cell and seven of the defect's structures in HSE06, on the same lattice but without dispersion forces. The perfect cell's atoms hardly moved. The valence-band top is the perfect cell's highest level, moved by r²SCAN's step from its k-point to the true top, and the gap of 5.5 eV is HSE06's by our DFT code.", "With r²SCAN+rVV10, VASP also relaxed the states that are stable or nearly so in a larger supercell, of 200 atoms whose images lie 12.5 Å apart, and corrected them likewise. That changed their energies by −0.09 eV at +3, −0.04 eV at +2, −0.03 eV at +1, −0.02 eV at 0, −0.05 eV at −1 and −0.13 eV at −2. HSE06 wasn't run in that cell, and its energies at those charges are given the same changes.", "As the Fermi level rises through the gap, the defect's charge goes from +2 to +1, then 0, then −1, then −2. (+2/+1) lies 0.92 eV above the valence-band top and 4.60 eV below the conduction-band bottom. (+1/0) lies 3.02 eV above the valence-band top and 2.50 eV below the conduction-band bottom. (0/−1) lies 3.76 eV above the valence-band top and 1.76 eV below the conduction-band bottom. (−1/−2) lies 5.44 eV above the valence-band top and 0.07 eV below the conduction-band bottom.", "Counting from the valence-band top, the study from r²SCAN+rVV10's energies, in the same gap, has (+2/+1) at 1.02 eV; (+1/0) at 3.05 eV; (0/−1) at 3.76 eV; (−1/−2) at 5.42 eV.", "At a charge of +2, with one unpaired electron and 84% of the atoms' spin on one W, it has 4 N at 1.85 to 2.15 Å, where B had 3 N at 1.44 Å, and lies 1.1 Å off the site. At a charge of +1, with two unpaired electrons and 87% of the atoms' spin on one W, it has 4 N at 1.90 to 2.20 Å, where B had 3 N at 1.44 Å, and lies 1.2 Å off the site. At a charge of 0, with one unpaired electron and 82% of the atoms' spin on one W, it has 4 N at 1.91 to 2.17 Å and 1 B at 2.32 Å, where B had 3 N at 1.44 Å, and lies 1.3 Å off the site. At a charge of −1, it has 4 N at 1.96 to 2.17 Å and 3 B at 2.34 Å, where B had 3 N at 1.44 Å, and lies 1.4 Å off the site. At a charge of −2, with one unpaired electron and 77% of the atoms' spin on one W, it has 4 N at 2.01 to 2.12 Å and 3 B at 2.25 to 2.28 Å, where B had 3 N at 1.44 Å, and lies 1.5 Å off the site.", "The defect's own relaxation in HSE06 gained 0.03 eV at +3, 0.02 eV at +2, 0.03 eV at +1, 0.04 eV at 0, 0.02 eV at −1, 0.03 eV at −2 and 0.02 eV at −3.", "At a charge of 0 the defect can capture a hole from the valence-band top, which frees 3.02 eV. The atoms then move, by 2.4 amu^½ Å in mass-weighted distance, and give 0.78 eV to phonons, so the emission peaks at 2.25 eV. Of that relaxation, 0.12 eV is the correction for the cell's size, mostly for the ions' polarisation beyond it. The motion and its forces are only those within the cell. By the forces that set off that motion, the phonons' mean energy is 97 meV, and so the Huang–Rhys factor is 8.0. That makes the band 0.65 eV wide at half its height in the cold, and 0.66 eV at 300 K. The two states' parabolas cross 1.6 eV up, which is the classical barrier to capture without light. Any error in HSE06's gap passes into these energies. Stiff modes rule the phonons' mean energy, so the Huang–Rhys factor is a lower bound. This isn't the light of a transition within W's own d or f shells, which wasn't calculated. In our one test, HSE06 put the emission of C in GaN 0.6 eV too low.", "At a charge of −3 at least one starting structure didn't settle, or rearranged the whole cell, and is left out. Where W has a partly filled d or f shell, its levels are less sure, since its starting structures and spins come from semilocal functionals, and a hybrid too can misplace such a shell. That near the conduction-band bottom, and at so high a charge, (−1/−2) may not lie in the gap at all, given the error of the correction for the cell's size.", "HSE06 often makes so wide a gap too narrow, by a few tenths of an eV or, in the widest, by over 2 eV, so levels may lie further from one edge or both than is given, and one just inside the true gap may be missed.", "The functionals r²SCAN+rVV10, HSE06 and DD-RSH-CAM agree that this defect can turn positive (a donor level) or negative (an acceptor level), but not on its charges: in r²SCAN+rVV10 and HSE06 it is stable at a charge of +2, +1, 0, −1 and −2; in DD-RSH-CAM at +3, +2, +1, 0, −1 and −2. A level counts here however deep it is, and needn't dope the crystal. Of the levels that can be compared, (−1/−2) differs most: r²SCAN+rVV10, HSE06 and DD-RSH-CAM put it 98%, 99% and 91% of the way up their gaps, and differ by 8% of the gap. These results aren't independent: each hybrid starts from r²SCAN+rVV10's structures and spins and tries no other charge, and r²SCAN+rVV10 takes HSE06's band edges.", "Across a series of dopants on B's site in this crystal, r²SCAN+rVV10, HSE06 and DD-RSH-CAM mostly agree on the trend of the levels that all three give as values. Among 12 dopants, 66 pairs of those levels have the same charges and lie at least 5% of the gap apart in some functional, and all three put 54 of these pairs in the same order. That leaves out any level that one of them doesn't settle, on which they may agree less. On whether a dopant can turn positive, negative, both or neither anywhere in the gap, they agree for 9 of the 9 whose stable charges all three give."]}, "run_times": {"this_property": ["Our DFT code, r²SCAN single point, 2 runs (4 atoms): 3 s (324 k-points) and 7 s (1,350 k-points) on 4 vCPUs.", "Our DFT code, r²SCAN single point with band energies, 4 runs (4 atoms): from 2 s (720 k-points, bands at 4 k-points) to 4 s (324 k-points, bands at 140 k-points) on 4 vCPUs, summing to 12 s.", "Our DFT code, HSE06 single point with band energies (4 atoms, 192 k-points, bands at 6 k-points): 12 s on 16 vCPUs (AMD EPYC).", "Our DFT code, r²SCAN DFPT Γ-point phonons, permittivity and Born charges with their ground state (4 atoms, 324 k-points, further k-points of its own for the field's response): 8 s on 4 vCPUs (Intel Xeon 6975P-C).", "pydefect, finite-size charge corrections, 37 runs: 2 to 4 s each on 4 vCPUs (AMD EPYC), summing to 90 s.", "Its runs, timed or not, include those on the perfect crystal, and the semilocal search for the defect's structures."]}}